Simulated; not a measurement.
{"formula": "SrAsO3", "space_group": "P1", "property": "Bader charges", "method": {"name": "r²SCAN, with Bader's analysis of the density", "program": "our DFT code", "known_error": "In our tests on over 100 crystals, our DFT code's and VASP's mean charges of an element differed by 0.01 e in the median, and by about 0.3 e at most, in perchlorates, where our DFT code's match a calculation with all the electrons."}, "notes": ["Sites are numbered by element in the order of the structure's list, and are given only where an element's atoms differ by 0.05 e or more.", "A Bader charge is not an oxidation state: in a salt it's usually smaller, and in an alloy it also counts how the atoms share the space.", "Our own script averages the atoms' charges, and gives any maximum of the density on a bond between two like atoms of a non-metal or metalloid to those atoms.", "The remaining notes are on the crystal's structure and ground state.", "The gap in r²SCAN is typically 20 to 30% too narrow, by our tests."], "caution": "The crystal's structure or ground state is in some doubt; see the notes after the results.", "values": {"mean_charges_e": {"Sr": 1.68, "As": 2.24, "O": -1.31}, "charges_of_unlike_sites_e": {"As1": 2.8, "As2": 1.68, "O1": -1.32, "O2": -1.31, "O3": -1.32, "O4": -1.27, "O5": -1.31, "O6": -1.32}, "mean_basin_volumes_Å3": {"Sr": 18.4, "As": 14.3, "O": 17.1}}, "structure": {"cell": {"a": 4.743, "b": 5.634, "c": 6.887, "alpha": 106.59, "beta": 106.83, "gamma": 90.72}, "sites": [["Sr", "1a", 0, 0, 0], ["Sr", "1a", -0.1664, 0.3217, 0.5429], ["As", "1a", 0.3063, 0.8351, 0.5281], ["As", "1a", 0.469, 0.4865, 0.0975], ["O", "1a", 0.0909, 0.9819, 0.369], ["O", "1a", 0.142, 0.7362, 0.6798], ["O", "1a", 0.107, 0.4039, 0.9397], ["O", "1a", 0.3961, 0.5596, 0.3771], ["O", "1a", 0.6155, 0.0241, 0.6734], ["O", "1a", 0.5835, 0.2078, 0.1355]], "relaxed_in": "r²SCAN", "starting_structure": "a calculated one from the Open Quantum Materials Database"}, "ground_state": {"method": "r²SCAN", "program": "our DFT code", "energy_above_hull_meV_per_atom": 68, "magnetic_order": "none"}, "notes_on_the_results": {"notes": ["The remaining notes are on the crystal's structure and ground state.", "The crystal's relaxation moved far from the starting structure."]}, "run_times": {"this_property": ["Our DFT code, r²SCAN single point with Bader charges (10 atoms, 240 k-points): 13 s on 16 vCPUs (AMD EPYC)."]}}